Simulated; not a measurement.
{"formula": "Pd2ZrSn", "space_group": "Fm-3m", "property": "surface energy and work function", "of": {"face": "(1 0 0)", "termination": "half a plane of Pd, with ZrSn at 1.65 Å beneath it as cut"}, "method": {"name": "r²SCAN on a slab", "program": "dft", "known_error": "In our r²SCAN tests, work functions were 0.2 eV too low on average and up to 0.7 (37 faces of 16 crystals), and five elements' mean surface energies within 21% of measurement; compounds' are untested."}, "notes": ["The surface stress is rough: in our test on one face of a metal, it went from 0.8 to 1.9 N/m with the mesh and the thickness.", "The cut leaves half of one plane on each side, and a face that ends in a whole plane can have very different values.", "The cut breaks 27.6 Pd–Pd (3.30 Å), 18.4 Pd–Sn (2.85 Å), 18.4 Pd–Zr (2.85 Å) and 9.2 Zr–Sn (3.30 Å) bonds per nm², for the two new faces together.", "The slab is bare and stoichiometric. A learned potential (PET-OMat) chose its cut and starting positions, from which r²SCAN relaxed it, with its middle held. A reconstruction may have been missed, and no other thickness was tried.", "The values leave out spin–orbit coupling."], "values": {"surface_energy_J_per_m2": 1.65, "work_function_eV": 4.06, "tensile_surface_stress_averaged_over_directions_N_per_m": 1.5, "outer_atoms_move_out_from_slab_middle_A": {"Pd": -0.28}}, "structure": {"cell": {"a": 6.593}, "sites": [["Pd", "8c", 0.25, 0.25, 0.25], ["Zr", "4a", 0, 0, 0], ["Sn", "4b", 0.5, 0.5, 0.5]], "relaxed_in": "r²SCAN", "starting_structure": "a calculated one from the Materials Cloud three-dimensional crystals database, as copied in the data set Massive Atomic Diversity", "slab": {"atoms": 20, "thickness_A": 16.5, "surface_cell": {"a": 4.66, "b": 4.66, "gamma": 90.0}}}, "ground_state": {"method": "r²SCAN", "program": "dft", "energy_above_hull_meV_per_atom": 47, "magnetic_order": "none"}, "notes_on_the_results": {"notes": ["Another cut of this face gives 1.6 J/m², as the mean of its two sides."]}, "run_times": {"this_property": ["The learned potential PET-OMat, first guess at the structure, which DFT may not use (4 atoms): 10 s on 4 vCPUs (AMD EPYC).", "The learned potential PET-OMat, screening and relaxations of candidate slabs, 3 runs (at most 112 atoms): from 31 s (1 face) to 85 s (8 faces) on 16 vCPUs (AMD EPYC), summing to 2.6 min.", "r²SCAN relaxation in a fixed cell, 5 runs (cell with vacuum): from 20 s (16 atoms, 64 k-points, 6 steps) to 52 s (32 atoms, 40 k-points, 5 steps) on 16 vCPUs (AMD EPYC), summing to 3.2 min.", "r²SCAN single point, 6 runs: from 23 s (16 atoms, 144 k-points, cell with vacuum) to 57 s (8 atoms, 1,512 k-points) on 16 vCPUs (AMD EPYC), summing to 4.1 min.", "r²SCAN single point, 3 runs (4 atoms): from 32 s (2,592 k-points) to 62 s (3,024 k-points) on 4 vCPUs (AMD EPYC), summing to 2.2 min.", "Together these used 2.8 vCPU-hours.", "These runs were for 5 cuts of its faces together."]}}